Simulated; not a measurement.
{"formula": "La3Pd8Au", "space_group": "R3m", "property": "plasma frequency and Fermi velocity", "method": {"name": "r²SCAN", "program": "The DFT code and BoltzTraP2 26.3.1", "known_error": "In our tests on 28 metals, its plasma frequencies missed the measured ones by 13% in the median and were mostly too high, most of all in the magnets Fe and FeSn, at 1.7 and 2.6 times the measured."}, "notes": ["BoltzTraP2 interpolated the bands from 663 irreducible k-points. The sums over the Fermi surface are at 300 K, without spin–orbit coupling. The plasma frequency is Drude's, unscreened. All electrons are taken to have one mean free path λ, which isn't calculated. Correlations that make electrons heavier are left out."], "values": {"plasma_frequency_eV": 1.97, "rms_fermi_velocity_1e5_m_per_s": 2.95, "resistivity_times_mean_free_path_1e-16_ohm_m2": 42.0, "lowest_plasma_frequency_eV": 1.71, "highest_plasma_frequency_eV": 2.08, "resistivity_times_mean_free_path_along_best_axis_1e-16_ohm_m2": 37.6, "resistivity_times_mean_free_path_along_worst_axis_1e-16_ohm_m2": 54.9}, "structure": {"cell": {"a": 5.453, "c": 27.008}, "sites": [["La", "3a", 0, 0, 0], ["La", "3a", 0, 0, 0.1316], ["La", "3a", 0, 0, 0.5244], ["Pd", "3a", 0, 0, 0.3222], ["Pd", "3a", 0, 0, 0.8224], ["Pd", "9b", 0.1667, 0.8333, 0.406], ["Pd", "9b", 0.1684, 0.8316, 0.9051], ["Au", "3a", 0, 0, 0.6431]], "relaxed_in": "r²SCAN", "starting_structure": "a calculated one from the Alexandria database"}, "ground_state": {"method": "r²SCAN", "program": "dft", "energy_above_hull_meV_per_atom": 28, "magnetic_order": "none"}, "notes_on_the_results": {"notes": ["The plasma frequency is 2.08 eV in the ab plane and 1.71 along c, with a root mean square of 1.97. On their own k-mesh, these sums have 0.33 states per eV and atom at the Fermi level.", "The resistivity times λ is 37.6 × 10⁻¹⁶ Ω m² in the ab plane and 54.9 along c, with a harmonic mean of 42.0."]}, "run_times": {"this_property": ["r²SCAN single point with band energies (12 atoms, 196 k-points, bands at 48 k-points): 78 s on 4 vCPUs (Intel Xeon).", "r²SCAN single point with band energies, 6 runs (12 atoms, 196 k-points): from 28 s (bands at 320 k-points) to 48 s (bands at 290 k-points) on 16 vCPUs, summing to 3.7 min.", "BoltzTraP2, band interpolation and Boltzmann transport, 4 runs (12 atoms): from 3 s (9 bands, 48 irreducible k-points) to 6 s (10 bands, 663 irreducible k-points) on 4 vCPUs (AMD EPYC), summing to 16 s.", "Together these used 66 vCPU-minutes."]}}